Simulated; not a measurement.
{"formula": "BaPdO(AsO4)", "space_group": "C2/c", "property": "altermagnetism and spin splitting", "method": {"name": "r²SCAN", "program": "dft", "known_error": "Its classing of a given order agreed with a second analysis for all 137 antiferromagnets in our tests, and r²SCAN overstated the largest splitting by 40% in the one metal that we set against photoemission (Yang et al., arXiv:2405.12575)."}, "notes": ["These values belong to the calculated collinear order, which may well not be the real one, and another order would have others.", "The remaining notes are on the crystal's structure and ground state.", "r²SCAN can choose the wrong magnetic order, or give one to a crystal that really has none."], "caution": "The crystal's structure or ground state is in some doubt; see the notes after the results.", "values": {"is_altermagnet": true, "largest_spin_moment_within_a_sphere_μB": 0.2, "wave_type": "d", "mean_splitting_in_the_top_1_eV_of_filled_states_eV": 0.026, "mean_splitting_in_the_bottom_1_eV_of_empty_states_eV": 0.017, "largest_splitting_in_those_filled_states_eV": 0.136, "is_clearly_below_other_sorts_of_order": false, "best_other_order_less_best_altermagnet_meV_per_magnetic_atom": -0.2}, "structure": {"cell": {"a": 7.563, "b": 9.65, "c": 6.957, "beta": 103.92}, "sites": [["Ba", "4e", 0, 0.357, 0.25], ["Pd", "4a", 0, 0, 0], ["As", "4e", 0, 0.7161, 0.25], ["O", "4e", 0, 0.0752, 0.25], ["O", "8f", 0.1215, 0.1802, 0.6257], ["O", "8f", 0.135, 0.3865, 0.9175]], "relaxed_in": "r²SCAN", "starting_structure": "a calculated one from the Alexandria database"}, "ground_state": {"method": "r²SCAN", "program": "dft", "energy_above_hull_meV_per_atom": 76, "magnetic_order": "antiferromagnetic"}, "notes_on_the_results": {"notes": ["In the calculated order, spins are opposed in all of the Pd–Pd pairs at 3.48 Å. The real crystal's pattern can be another.", "It is an altermagnet, of d-wave type. No translation or inversion takes one spin's atoms to the other's, but a twofold rotation does. So the two spins' bands are split, with a sign that changes across two surfaces through Γ. Of the orders that were searched, the best that isn't an altermagnet lies 1.9 meV per Pd higher. That compares the best order of each sort on the structure and k-points of the search's rougher runs, and so leaves out what each gains by relaxing. An order that alternates from cell to cell is no altermagnet. For each of the 5 distinct ways to double the cell, the one that is most like this order was also run, with no atom moved from this order's own relaxed structure. The lowest of those, which alternates across the (010) planes, lies within 1 meV per Pd of it, which is too close to rank. The energy that is given for the best other order counts the lowest of the doubled cells too.", "The splittings leave out spin–orbit coupling, and are between each band and the same band of the other spin at its k-point. A mean splitting is over a mesh of 1,009 k-points that is skewed to keep off the planes where symmetry allows no splitting. The largest splitting found in the top 1 eV of the filled states is 0.14 eV, between −0.95 and −0.81 eV from the valence top, at a point near k = (0.09, 0.47, −0.31). Bands are paired in order of energy, which understates a splitting where they cross. Here k is in the reciprocal axes of the conventional cell.", "The remaining notes are on the crystal's structure and ground state.", "In r²SCAN, a gap as narrow as this crystal's is often half the real one, or less."]}, "run_times": {"this_property": ["r²SCAN single point with band energies (16 atoms, 180 k-points, bands at 504 k-points, spin-polarised): 51 s on 16 vCPUs (AMD EPYC).", "r²SCAN single point, 8 runs (spin-polarised): from 17 s (16 atoms, 96 k-points) to 78 s (32 atoms, 48 k-points) on 16 vCPUs (AMD EPYC), summing to 5.0 min.", "Together these used 94 vCPU-minutes."]}}